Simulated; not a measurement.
{"formula": "LuAgO2", "space_group": "R-3m", "property": "lattice thermal conductivity", "of": {"temperature_K": 300}, "method": {"name": "the phonons' Boltzmann equation with three-phonon, four-phonon and isotope scattering, and wave-like tunnelling between branches, on forces from r²SCAN", "program": "The DFT code, phono3py 4.13 and FourPhonon 1.3, with our own scripts for the force constants", "known_error": "In our test of r²SCAN near 300 K on 44 crystals that are bonded in three dimensions, it lay typically 13% above single crystals' measured values and 50% above polycrystals', and one in ten was off by a factor of 2."}, "notes": ["The conductivity is a mean over directions, for the perfect lattice as it is at 0 K, whether or not that survives to this temperature.", "The force constants were fitted to the forces in 108 randomly displaced supercells, with Born charges found by perturbation theory with r²SCAN.", "The strongest bonds set the cubic forces' share, which says little of a loosely held atom.", "The carriers' medians are weighted by the heat that each mode carries, and that of the free path needn't be the product of the other two. These medians follow whichever modes still carry the heat, so more scattering can raise them.", "Branches are counted from the lowest at each wavevector.", "The phonons' mesh has 3,969 wavevectors, and a listed mode's share of the heat is that of all its equivalent wavevectors together. The modes nearest Γ also stand for the longer waves that the mesh misses, so their shares, and those of the lowest frequencies, depend on the mesh. The four-phonon rates are sampled at random, so the lifetime and share of a mode that is scattered mostly that way can be far off.", "Tunnelling between branches is in the conductivity, and is left out of the shares of the heat and of the medians.", "The grains' walls are taken to scatter every phonon. The values by axis within one grain include tunnelling.", "The crystal is taken as perfectly ordered, and any mixing of its elements on one kind of site, as in a solid solution, would usually lower the conductivity, and greatly if their masses differ widely.", "Wavevectors q are in the reciprocal axes of the conventional cell.", "The remaining notes are on the crystal's structure and ground state.", "r²SCAN puts Cu's and Ag's filled d levels too high, so such a compound's gap is typically 0.8 to 1.5 eV too narrow, and can close."], "caution": "Some of these results are doubtful; see the notes after them.", "structure": {"cell": {"a": 3.4, "c": 18.7}, "sites": [["Ag", "3a", 0, 0, 0], ["Lu", "3b", 0, 0, 0.5], ["O", "6c", 0, 0, 0.1106]], "relaxed_in": "r²SCAN", "starting_structure": "a calculated one from the Materials Project"}, "values": {"conductivity_W_per_m_K": 12, "conductivity_by_axis_W_per_m_K": {"a": 12, "b": 12, "c": 13}, "isotopically_pure_conductivity_W_per_m_K": 12, "conductivity_in_100_nm_grains_W_per_m_K": 7.5, "conductivity_by_axis_within_one_100_nm_grain_W_per_m_K": {"a": 7.1, "b": 7.1, "c": 8.2}, "frequency_below_which_heat_is_carried_in_100_nm_grains_cm-1": {"50%": 90, "90%": 207}, "percent_of_heat_by_the_lowest_three_branches_in_100_nm_grains": 46, "lattice_thermal_diffusivity_mm2_per_s": 5.5, "isochoric_heat_capacity_MJ_per_m3_K": 2.22, "heat_carriers": {"median_free_path_nm": 45, "median_speed_km_per_s": 2.5, "median_lifetime_ps": 16, "percent_of_heat_capacity_that_carries_half_the_heat": 1.9}, "frequency_below_which_heat_is_carried_cm-1": {"50%": 68, "90%": 172}, "percent_of_heat_by_frequency_cm-1": {"0 to 50": 46, "50 to 100": 25, "100 to 150": 16, "150 to 200": 6, "200 to 250": 1, "250 to 300": 0, "300 to 350": 1, "350 to 400": 3, "over 400": 3}, "percent_of_heat_by_branch": {"1": 25, "2": 17, "3": 21, "4": 16, "5": 12, "6": 4, "7 to 12": 6}, "modes_that_carry_the_most_heat": [{"branch": 2, "at": "q = (1/21, 0, 0)", "equivalent_wavevectors": 6, "frequency_cm-1": 15, "speed_km_per_s": 2.6, "lifetime_ps": 210, "percent_of_heat": 2.0}, {"branch": 1, "at": "q = (1/21, 0, 1/3)", "equivalent_wavevectors": 6, "frequency_cm-1": 17, "speed_km_per_s": 2.5, "lifetime_ps": 200, "percent_of_heat": 1.7}, {"branch": 1, "at": "q = (0, 1/21, 1/3)", "equivalent_wavevectors": 6, "frequency_cm-1": 16, "speed_km_per_s": 2.5, "lifetime_ps": 200, "percent_of_heat": 1.6}, {"branch": 1, "at": "q = (1/21, 0, 0)", "equivalent_wavevectors": 6, "frequency_cm-1": 5, "speed_km_per_s": 1.0, "lifetime_ps": 1100, "percent_of_heat": 1.6}, {"branch": 3, "at": "q = (0, 0, 1/3)", "equivalent_wavevectors": 2, "frequency_cm-1": 35, "speed_km_per_s": 5.8, "lifetime_ps": 73, "percent_of_heat": 1.5}, {"branch": 1, "at": "q = (1/21, 1/21, 1/3)", "equivalent_wavevectors": 12, "frequency_cm-1": 26, "speed_km_per_s": 2.5, "lifetime_ps": 110, "percent_of_heat": 1.5}, {"branch": 3, "at": "q = (0, 1/21, 1/3)", "equivalent_wavevectors": 6, "frequency_cm-1": 38, "speed_km_per_s": 5.2, "lifetime_ps": 39, "percent_of_heat": 1.4}, {"branch": 2, "at": "q = (1/21, 0, 1/3)", "equivalent_wavevectors": 6, "frequency_cm-1": 23, "speed_km_per_s": 3.2, "lifetime_ps": 100, "percent_of_heat": 1.4}], "heat_capacity_weighted_anharmonic_linewidth_percent_of_frequency": 2.3, "that_linewidth_without_four_phonon_scattering_percent": 1.0, "cubic_forces_at_classical_thermal_displacements_percent_of_harmonic": 20, "four_phonon_percent_of_heat_carrying_phonons_scattering": 27, "tunnelling_percent_of_conductivity": 1}, "ground_state": {"method": "r²SCAN", "program": "dft", "energy_above_hull_meV_per_atom": 0, "magnetic_order": "none"}, "notes_on_the_results": {"notes": ["The conductivity would be 80% higher without four-phonon scattering, and 1% lower in the relaxation-time approximation. The rise without four-phonon scattering is more than those collisions' share suggests, partly since it rests on modes with little other scattering, which are sampled coarsely.", "Our own correction for the longest sound waves, which phono3py's mesh samples poorly, gives 7% of the conductivity.", "By the fitted force constants, the lowest optical mode at Γ is 75 cm⁻¹, moving the atoms mostly perpendicular to c, with 65% of its kinetic energy on Ag and 33% on Lu; and the lowest mode of the waves that double the cell, at q = (0, 0, 3/2), is 23 cm⁻¹, moving the atoms mostly perpendicular to c, with 85% of its kinetic energy on Lu and 15% on O. Under 40 cm⁻¹ the fit can be off by tens of cm⁻¹, and can hide a weak instability. A mode can be low because its atoms are heavy, so these shares needn't show which atom is held most loosely.", "A separate calculation of its harmonic spectrum, by frozen waves, found no imaginary mode at its own wavevectors."]}, "run_times": {"this_property": ["Drawing of randomly displaced supercells: 1 s on 4 vCPUs (AMD EPYC).", "r²SCAN single point, 108 runs: from 7 s (16 atoms, 2×2×2 k-mesh) to 27 s (32 atoms, 12 k-points) on 4 vCPUs (AMD EPYC), summing to 27 min.", "r²SCAN single point, 4 runs (32 atoms, 18 k-points): 12 to 13 s each on 16 vCPUs (AMD EPYC), summing to 49 s.", "r²SCAN DFPT permittivity and Born charges with their ground state (4 atoms, 196 k-points, further k-points of its own for the field's response): 17 s on 4 vCPUs (AMD EPYC).", "phono3py and FourPhonon, phonon Boltzmann transport with three-phonon scattering and randomly sampled four-phonon processes, after a fit of force constants to given forces (4 atoms, 3,969 three-phonon q-points): 3.5 min on 16 vCPUs (AMD EPYC).", "Together these used 3.0 vCPU-hours."]}}